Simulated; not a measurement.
{"formula": "Ba2UCmO6", "space_group": "Fm-3m", "property": "effective masses", "method": {"name": "r²SCAN+U without spin–orbit coupling or phonons, as the bare bands' conductivity masses, averaged over each edge's carriers at 300 K", "program": "The DFT code and BoltzTraP2 26.3.1"}, "notes": ["The distance to the next band is the least at one k-point, among the states within 0.1 eV of the edge.", "A density-of-states mass is that of one band with both spins which would hold as many carriers.", "The moments are held in their order, which a real crystal may have lost at 300 K. Another order, even of nearly the same energy, can halve or double a heavy mass.", "These masses can depend strongly on the U, and with the same U two codes differed by a quarter in one of our tests. Real carriers in such a crystal may hop as small polarons, which are left out.", "In reality an actinide's 5f bands are much changed by spin–orbit coupling and by correlation, which are left out, so the figures for any edge that is made of them are only a rough guide.", "The remaining notes are on the crystal's structure and ground state.", "Nearly all the compounds of Cm from which the hull is built are copies of like elements' compounds, so a missing competing phase is likelier than usual.", "The ground state's moments on uranium are the spins alone, without the orbital moments that spin–orbit coupling brings. The real moments on uranium, and their order, may be quite different, or they may vanish.", "In our tests on UO₂, CeO₂ and CeF₃, the gap in r²SCAN+U was about 1 to 3 eV too narrow (against the measured gaps in Chen and Kaltsoyannis, J. Phys. Chem. C 126, 11426, 2022; Lukens et al., Chemical Science, 2023; and Itoh et al., Journal of Luminescence, 2009).", "With spin–orbit coupling a gap in r²SCAN+U is usually too narrow, so it needn't be nearer the real one than the gap without.", "r²SCAN+U can choose the wrong magnetic order, or give one to a crystal that really has none."], "caution": "Some of these results are doubtful; see the notes after them.", "structure": {"cell": {"a": 8.878}, "sites": [["Ba", "8c", 0.25, 0.25, 0.25], ["U", "4a", 0, 0, 0], ["Cm", "4b", 0.5, 0.5, 0.5], ["O", "24e", 0.2416, 0, 0]], "relaxed_in": "r²SCAN+U (U = 1 eV on uranium)", "starting_structure": "a guess, made by putting other elements into another crystal's structure, with its cell estimated from like compounds, by learned potentials and a fit to DFT's volumes"}, "values": {"electron_mass_mₑ": 2.3, "electron_density_of_states_mass_mₑ": 6.6, "effective_density_of_conduction_states_at_300_K_per_cm3": 4.3e+20, "conduction_bottom_at": "L", "distance_to_the_next_conduction_band_of_its_spin_eV": 0.0, "distance_to_the_conduction_bottom_of_the_other_spin_eV": 0.22, "hole_mass_mₑ": 45, "hole_density_of_states_mass_mₑ": 30, "effective_density_of_valence_states_at_300_K_per_cm3": 4.1e+21, "valence_top_at": "X", "distance_to_the_next_valence_band_of_its_spin_eV": 0.0, "distance_to_the_valence_top_of_the_other_spin_eV": 1.44}, "ground_state": {"method": "r²SCAN+U", "program": "dft", "energy_above_hull_meV_per_atom": 0, "magnetic_order": "ferromagnetic"}, "notes_on_the_results": {"notes": ["Two bands of one spin meet at the conduction bottom, to within 5 meV.", "HSE06 puts the valence top at L, so the holes' masses may differ from these.", "The remaining notes are on the crystal's structure and ground state.", "One compound that might be among its lowest competing phases, Ba₁₇U₁₁O₄₂ (from the Materials Project, space group P-1, with 70 atoms in its primitive cell), went uncalculated, so the energy above the hull may be too low."], "on_the_method": {"known_error": "We have no test on magnets or on bands as narrow as its holes', whose masses depend strongly on the functional and the U, and whose real carriers often hop as small polarons."}}, "run_times": {"this_property": ["r²SCAN+U single point with band energies, 2 runs (10 atoms, 6×6×6 k-mesh, spin-polarised): 22 s (bands at 20 k-points) and 51 s (bands at 1 k-point) on 4 vCPUs.", "r²SCAN+U single point with band energies, 4 runs (10 atoms, 6×6×6 k-mesh, spin-polarised): from 18 s (bands at 120 k-points) to 42 s (bands at 320 k-points) on 16 vCPUs (Intel Xeon), summing to 1.9 min.", "BoltzTraP2, band interpolation and Boltzmann transport (10 atoms, 18 bands, 353 irreducible k-points): 17 s on 4 vCPUs (Intel Xeon).", "Together these used 37 vCPU-minutes."]}}